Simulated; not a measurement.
{"formula": "SiC", "space_group": "P6_3mc", "property": "a dopant's or impurity's charge states, levels and formation energy", "of": {"defect": "B on C's site", "site": ["C", "2a", 0, 0, 0.1874]}, "series": ["Guests on C's site in SiC (P6_3mc)", "B on C's site in different crystals"], "results": {"r²SCAN": {"method": {"name": "r²SCAN supercell at one k-point, searched from several starting structures in PBEsol, corrected for its size, and set against HSE06's band edges, with the energies of the states that are stable or nearly so from a larger supercell of 184 atoms", "program": "VASP 6.6.1 for the supercells and the alignment of the band edges, and our DFT code for the host's permittivities, gap in HSE06 and competing phases, with our own scripts for the search, the relaxations and the size correction", "known_error": "As it's run here, 23 levels of single acceptors were 0.20 eV from measured ones on average, or 48% of their mean depth, and mostly too deep. It gave no value for 1 more, which may be the harder ones. The tests of the method as it's run here weren't blind: the calculation, and our rules for which values count, were refined after results on those cases had been seen, though nothing was fitted to them. With earlier builds and no larger supercell, a blind test missed our pass mark on 15 acceptors, whose depths were 0.20 eV from measured ones on average (75% of the mean depth), and mostly too large. Formation energies were checked only for 8 interstitial 3d metals in Si, and were 0.43 eV (16%) from measured ones on average, and mostly too low.", "formation_energies": "They are VASP's, all lowered by 0.02 eV, which is our DFT code's difference from it on single points at a charge of −1, each with its own elements. That is because VASP's PAW files here are lighter."}, "values": {"host_band_gap_in_HSE06_eV": 3.14, "stable_charges": [0, -1], "further_charges_may_be_stable": true, "transition_levels": [{"charges": "0/-1", "above_valence_band_eV": 0.85, "below_conduction_band_eV": 2.29}], "formation_energy_with_fermi_level_at_valence_band_top_eV": {"0": 2.03, "-1": 2.88}, "formation_energy_with_fermi_level_in_mid_gap_eV": 1.31, "growth_for_these_energies": {"favours_the_defect": "most", "chemical_potentials_from_elements_at_0_K_eV": {"B": -0.06, "C": -0.59}, "in_equilibrium_with": ["elemental Si", "solid SiB₃ from the Materials Project"]}, "unpaired_electrons": {"0": 1, "-1": 0}}, "bader_charges": {"method": "Bader's partition of r²SCAN's density in our DFT code, on VASP's structures and spins, in units of e. They are usually much smaller than formal charges.", "by_the_cell's_charge": {"0": {"guest": -2.67, "atom_that_it_replaces": -2.89, "nearest_neighbours": [{"element": "Si", "count": 4, "mean_charge": 2.73, "in_the_perfect_crystal": 2.89}]}, "−1": {"guest": -2.94, "atom_that_it_replaces": -2.89, "nearest_neighbours": [{"element": "Si", "count": 4, "mean_charge": 2.74, "in_the_perfect_crystal": 2.89}]}}}, "second_code": {"method": "Our DFT code repeated the stable states in r²SCAN as single points on VASP's structures and spins, with its own PAW files and its own energies of the elements. It then searched each for a lower electronic state, with the spin free and the atoms held. The structures, the band edges, any change in a larger supercell and any hydrogen-like estimate are taken from the first calculation, so those aren't checked.", "levels_above_valence_band": {"(0/−1)": {"VASP_eV": 0.85, "dft_eV": 0.84, "difference_as_percent_of_the_gap": -0.3}}, "formation_energy_from_the_elements_in_mid_gap": {"VASP_eV": 1.87, "dft_eV": 1.84, "difference_as_percent": -1.2}, "search_by_charge": {"0": "It found no state more than 0.05 eV lower.", "−1": "It found no state more than 0.05 eV lower."}}}, "HSE06": {"method": {"name": "HSE06 supercell at one k-point, with the atoms relaxed from where r²SCAN left them after a search in PBEsol, and corrected for its size, with r²SCAN's changes of energy in a larger supercell of 184 atoms", "program": "Our DFT code, after the semilocal runs in VASP 6.6.1, with our own scripts for the search, the relaxations and the size correction", "known_error": "As it's run here, 22 levels of single acceptors were 0.12 eV from measured ones on average, or 29% of their mean depth. It gave no value for 2 more, which may be the harder ones. The tests of the method as it's run here weren't blind: the calculation, and our rules for which values count, were refined after results on those cases had been seen, though nothing was fitted to them."}, "values": {"host_band_gap_eV": 3.14, "stable_charges": [1, 0, -1], "transition_levels": [{"charges": "+1/0", "above_valence_band_eV": 0.15, "below_conduction_band_eV": 2.99}, {"charges": "0/-1", "above_valence_band_eV": 0.6, "below_conduction_band_eV": 2.54}], "capture_of_a_carrier": {"charge_before": 0, "captures": "electron", "zero_phonon_line_eV": 2.54, "relaxation_energy_eV": 0.41, "mean_phonon_energy_meV": 87, "huang_rhys_factor": 4.7, "classical_barrier_to_nonradiative_capture_eV": 2.76, "emission_peak_if_radiative_eV": 2.13, "emission_width_at_300_K_eV": 0.46}}}, "DD-RSH-CAM": {"method": {"name": "DD-RSH-CAM supercell at one k-point, with the atoms relaxed from where r²SCAN left them after a search in PBEsol, and corrected for its size, with r²SCAN's changes of energy in a larger supercell of 184 atoms", "program": "Our DFT code, after the semilocal runs in VASP 6.6.1, with our own scripts for the search, the relaxations and the size correction", "known_error": "As it's run here, 20 levels of single acceptors were 0.53 eV from measured ones on average, or 122% of their mean depth, and mostly too deep. We count that as a miss. It gave no value for 4 more, which may be the harder ones. The tests of the method as it's run here weren't blind: the calculation, and our rules for which values count, were refined after results on those cases had been seen, though nothing was fitted to them."}, "values": {"host_band_gap_eV": 3.34, "stable_charges": [1, 0, -1], "transition_levels": [{"charges": "+1/0", "above_valence_band_eV": 0.31, "below_conduction_band_eV": 3.03}, {"charges": "0/-1", "above_valence_band_eV": 0.76, "below_conduction_band_eV": 2.58}], "capture_of_a_carrier": {"charge_before": 0, "captures": "electron", "zero_phonon_line_eV": 2.58, "relaxation_energy_eV": 0.41, "mean_phonon_energy_meV": 87, "huang_rhys_factor": 4.7, "classical_barrier_to_nonradiative_capture_eV": 2.87, "emission_peak_if_radiative_eV": 2.17, "emission_width_at_300_K_eV": 0.46}}}}, "formation_energy_from_the_elements_in_mid_gap": {"about": "The guest comes from its element at 0 K, and any atom that it replaces returns to its own, so no compound limits their chemical potentials. The Fermi level is in the middle of HSE06's gap, and each method has its own lowest charge there. The elements have r²SCAN's structures and magnetic orders in each method, but for weak moments and moves worth under 0.05 eV, and any change that r²SCAN found in a larger supercell is added in each. Unless it's noted otherwise, the r²SCAN and rev-vdW-DF2 values are VASP's, shifted by our DFT code's difference from it on single points in r²SCAN. The HSE06 value comes from the same code and supercells as its levels, with no dispersion forces. The rev-vdW-DF2 value comes from single points in VASP on r²SCAN's structures and spins, at each charge within 0.5 eV of the lowest in r²SCAN. HSE06's and rev-vdW-DF2's formation energies haven't been checked against measurements.", "r²SCAN": {"program": "VASP, shifted towards our DFT code", "charge": -1, "energy_eV": 1.84}, "HSE06": {"program": "our DFT code", "charge": -1, "energy_eV": 1.73, "by_charge_with_fermi_level_at_valence_band_top_eV": {"+1": 2.55, "0": 2.7, "−1": 3.3}}, "rev-vdW-DF2": {"program": "VASP, shifted towards our DFT code", "charge": -1, "energy_eV": 1.66}, "agreement": {"on_the_sign": "they agree", "spread_eV": 0.18, "spread_as_percent_of_the_mean_size": 10}}, "explaining_quantities": {"about": "These are for the first supercell, and the charges that came out stable, except those whose energy is only an estimate. Each functional relaxes from the last one's structure, and stops once it's predicted to gain under 8 meV more (16 in r²SCAN, after its first step), so distances may be a few hundredths of an Å off its own minimum, or still the last one's. One k-point can split bonds that should be equal, by as much as 6% for a soft centre in a narrow gap, and so a splitting of that size doesn't show a real distortion. A guest's move off its site may be false too. Orbitals are Kohn–Sham ones at the supercell's one k-point, which misses the band edges, and count from that functional's own valence-band top with no correction for the cell's charge, so they aren't transition levels. The nearest atoms needn't all be bonded.", "host_band_edges_on_r²SCAN's_structure_with_the_mean_potentials_aligned": {"r²SCAN": {"valence_band_top_eV": 0.0, "conduction_band_bottom_eV": 2.61}, "HSE06": {"valence_band_top_eV": -0.48, "conduction_band_bottom_eV": 2.66}}, "host_static_permittivity_in_r²SCAN_principal_values": [9.8, 9.8, 10.4], "r²SCAN": {"moments_and_shares": "within VASP's atomic spheres", "nearest_atoms_of_the_replaced_atom_Å": {"Si": [1.89, 1.89, 1.89, 1.89]}, "by_charge": {"0": {"no_atom_moved_in_this_functional": true, "nearest_atoms_Å": {"Si": [1.92, 1.92, 1.95, 1.95]}, "guest_off_its_site_Å": 0.03, "largest_move_of_a_host_atom_Å": 0.06, "the_cell's_moment_μB": 1, "moment_on_the_guest_μB": 0.16, "highest_filled_orbital": {"eV": -0.01, "percent_on_the_guest": 9}, "lowest_empty_orbital": {"eV": 0.35, "percent_on_the_guest": 21}}, "-1": {"no_atom_moved_in_this_functional": true, "nearest_atoms_Å": {"Si": [1.91, 1.91, 1.91, 1.91]}, "guest_off_its_site_Å": 0.0, "largest_move_of_a_host_atom_Å": 0.03, "the_cell's_moment_μB": 0, "highest_filled_orbital": {"eV": 0.22, "percent_on_the_guest": 18}, "lowest_empty_orbital": {"eV": 3.02, "percent_on_the_guest": 0}}}}, "HSE06": {"moments_and_shares": "Hirshfeld's and Voronoi's, in our DFT code", "nearest_atoms_of_the_replaced_atom_Å": {"Si": [1.89, 1.89, 1.89, 1.89]}, "by_charge": {"+1": {"nearest_atoms_Å": {"Si": [1.93, 2.0, 2.01, 2.01]}, "guest_off_its_site_Å": 0.06, "largest_move_of_a_host_atom_Å": 0.11, "the_cell's_moment_μB": 2, "moment_on_the_guest_μB": 0.45, "highest_filled_orbital": {"eV": -0.12, "percent_on_the_guest": 5}, "lowest_empty_orbital": {"eV": 0.63, "percent_on_the_guest": 26}}, "0": {"nearest_atoms_Å": {"Si": [1.92, 1.93, 1.97, 1.98]}, "guest_off_its_site_Å": 0.05, "largest_move_of_a_host_atom_Å": 0.08, "the_cell's_moment_μB": 1, "moment_on_the_guest_μB": 0.23, "highest_filled_orbital": {"eV": 0.0, "percent_on_the_guest": 9}, "lowest_empty_orbital": {"eV": 0.96, "percent_on_the_guest": 25}}, "-1": {"no_atom_moved_in_this_functional": true, "nearest_atoms_Å": {"Si": [1.91, 1.91, 1.91, 1.91]}, "guest_off_its_site_Å": 0.0, "largest_move_of_a_host_atom_Å": 0.03, "the_cell's_moment_μB": 0, "highest_filled_orbital": {"eV": 0.21, "percent_on_the_guest": 16}, "lowest_empty_orbital": {"eV": 3.56, "percent_on_the_guest": 0}}}}, "DD-RSH-CAM": {"moments_and_shares": "Hirshfeld's and Voronoi's, in our DFT code", "nearest_atoms_of_the_replaced_atom_Å": {"Si": [1.89, 1.89, 1.89, 1.89]}, "by_charge": {"+1": {"nearest_atoms_Å": {"Si": [1.93, 2.01, 2.01, 2.01]}, "guest_off_its_site_Å": 0.06, "largest_move_of_a_host_atom_Å": 0.12, "the_cell's_moment_μB": 2, "moment_on_the_guest_μB": 0.44, "highest_filled_orbital": {"eV": -0.12, "percent_on_the_guest": 6}, "lowest_empty_orbital": {"eV": 0.92, "percent_on_the_guest": 26}}, "0": {"nearest_atoms_Å": {"Si": [1.92, 1.93, 1.97, 1.99]}, "guest_off_its_site_Å": 0.05, "largest_move_of_a_host_atom_Å": 0.08, "the_cell's_moment_μB": 1, "moment_on_the_guest_μB": 0.23, "highest_filled_orbital": {"eV": 0.01, "percent_on_the_guest": 10}, "lowest_empty_orbital": {"eV": 1.25, "percent_on_the_guest": 25}}, "-1": {"no_atom_moved_in_this_functional": true, "nearest_atoms_Å": {"Si": [1.91, 1.91, 1.91, 1.91]}, "guest_off_its_site_Å": 0.0, "largest_move_of_a_host_atom_Å": 0.03, "the_cell's_moment_μB": 0, "highest_filled_orbital": {"eV": 0.21, "percent_on_the_guest": 16}, "lowest_empty_orbital": {"eV": 3.77, "percent_on_the_guest": 0}}}}}, "structure": {"host": {"relaxed_in": "r²SCAN", "relaxed_by": "our DFT code", "cell": {"a": 3.078, "c": 10.077}, "sites": [["Si", "2a", 0, 0, 0], ["Si", "2b", "1/3", "2/3", 0.2501], ["C", "2a", 0, 0, 0.1874], ["C", "2b", "1/3", "2/3", 0.4381]], "starting_structure": "a calculated one from the Alexandria database"}, "defect_in_r²SCAN": {"supercell_vectors_Å": [[0.0, 0.0, 10.077], [9.233, 5.331, 0.0], [0.0, 10.662, 0.0]], "the_16_nearest_atoms_from_the_guest_by_charge_Å": {"0": [["Si", -1.55, -0.91, 0.66], ["Si", 0.03, 0.01, -1.92], ["Si", 0.05, 1.83, 0.67], ["Si", 1.61, -0.88, 0.68], ["C", -1.52, 2.68, 0.01], ["C", 1.56, -2.66, 0.01], ["C", -3.09, 0.01, 0.01], ["C", -1.53, 0.9, -2.53], ["C", -1.54, -2.69, 0.01], ["C", 0.02, -1.78, -2.53], ["C", 1.58, 0.91, -2.53], ["C", -1.54, -0.89, 2.56], ["C", 3.13, 0.01, 0.01], ["C", 1.58, 2.7, 0.02], ["C", 0.03, 1.81, 2.56], ["C", 1.58, -0.88, 2.56]], "-1": [["Si", 1.56, -0.9, 0.63], ["Si", 0.0, 1.8, 0.63], ["Si", -1.56, -0.9, 0.63], ["Si", 0.0, 0.0, -1.91], ["C", -1.56, -2.69, 0.0], ["C", 1.55, 2.69, 0.0], ["C", -3.11, 0.0, 0.0], ["C", 3.11, 0.0, 0.0], ["C", 1.56, -2.69, 0.0], ["C", -1.55, 2.69, 0.0], ["C", -1.55, 0.9, -2.54], ["C", 0.0, -1.79, -2.54], ["C", 1.56, -0.9, 2.54], ["C", -1.56, -0.9, 2.54], ["C", 1.55, 0.9, -2.54], ["C", 0.0, 1.8, 2.54]]}}}, "notes": {"on all the methods": ["Charges from +1 to −1 were calculated, in a supercell of 96 atoms whose images lie 10.1 Å apart. There, at one mean-value k-point, away from Γ, VASP relaxed 36 defect structures with PBEsol, and then, with r²SCAN, the best at each charge that the defect held. A relaxation stops, often at its first step in the second functional, once it is predicted to gain under 4 meV more in the first or 8 meV in the second (16 after its first step), and that gain is counted. One that runs out of steps may have up to 50 meV left. The size correction (after Kumagai and Oba) uses a static permittivity of 9.8 to 10.4 by axis. Of the structures in PBEsol, 12 began from random distortions on the reported site, at charges of +1, 0 and −1. Where PBEsol left other forms near the best there, the lowest few were relaxed in r²SCAN too. That stage found no clearly lower state that is counted. Each of two sites of C had its own search through the charges. The numbers here are for the site C1, on which the defect costs least in r²SCAN, to within 0.05 eV, at a charge of 0.", "The levels on the other site are only for information, and are from r²SCAN's energies in the first supercell, counted from HSE06's valence-band top. On C2 it costs 0.08 eV more in mid-gap, and has (0/−1) at 0.95 eV, though not all of that is settled.", "Only the nearest neighbours are listed, so longer bonds may be left out.", "An element's sites are numbered in the order in which the structure lists them.", "Every value leaves out spin–orbit coupling, which in r²SCAN hardly changes the host's gap.", "The host was relaxed with its symmetry kept. On a coarser k-mesh that both codes took, VASP's gap with the supercell's PAW files differs from our DFT code's in HSE06 by +0.004 eV (+0.1%), and in DD-RSH-CAM by +0.027 eV (+0.8%).", "DD-RSH-CAM's share of exact exchange comes from the electronic permittivity in r²SCAN, and wasn't made self-consistent. Fitted to the screening in the random-phase approximation on r²SCAN's bands, its inverse range is 1.45 Å⁻¹.", "The search can still miss a lower structure. In 91 settled defects of a random sample, twelve further random starting structures at each charge that they held lowered the least energy at some Fermi level by over 0.1 eV in 11, in r²SCAN's first supercell. The median of those falls was 0.4 eV (17% of the gap), and the largest 1.9 eV. Counting unstable charges too, 27 of 424 states fell by over 0.1 eV. This record's values include no such further random structures.", "To scale any error here, 0.1 eV is 3.2% of this crystal's gap in HSE06. The tests and other runs of ours that the methods' notes cite mostly used earlier builds of the programs."], "on r²SCAN": ["Aligned by the mean electrostatic potential, HSE06's valence-band top lies 0.48 eV below r²SCAN's, and its conduction-band bottom 0.05 eV above r²SCAN's, whose gap is 2.61 eV with the supercell's settings. Unless it is said below, a deep level stays put while those edges move, so its depth changes by that edge's shift.", "With r²SCAN, VASP also relaxed the states that are stable or nearly so in a larger supercell, of 184 atoms whose images lie 13.0 Å apart, and corrected them likewise. That changed their energies by −0.02 eV at +1, +0.07 eV at 0, +0.05 eV at 0 with the hole trapped and −0.01 eV at −1. The results include those changes, while the structures and the relaxation that follows a capture are the first cell's. Any other charge takes the change of the nearest one that was repeated without a trapped carrier. Counting from the valence-band top, the first cell alone gave (0/−1) at 0.92 eV.", "It isn't clear whether one of its orbitals shifts with a band edge from r²SCAN to HSE06, which leaves its donor level (between 2.72 and 3.14 eV below the conduction-band bottom) unsettled.", "At a charge of −1, it has 4 Si at 1.91 Å, where C had 4 Si at 1.89 Å. At a charge of 0, with one unpaired electron, it has 4 Si at 1.92 to 1.95 Å, where C had 4 Si at 1.89 Å.", "Of that relaxation, 0.09 eV is the correction for the cell's size, mostly for the ions' polarisation beyond it. The motion and its forces are only those within the cell. By the forces that set off that motion, the phonons' mean energy is 89 meV, and so the Huang–Rhys factor is 2.5. That makes the band 0.33 eV wide at half its height in the cold, and 0.34 eV at 300 K. The two states' parabolas cross 4.8 eV up, which is the classical barrier to capture without light. Any error in HSE06's gap passes into these energies. Stiff modes rule the phonons' mean energy, so the Huang–Rhys factor is a lower bound. In our tests of an earlier version of this method in GaN, emission peaks were 0.15 to 0.9 eV too low, or 4 to 26% of its gap.", "These numbers aren't settled, and are only for information. With the Fermi level at the valence-band top, the formation energy came out at 2.09 eV at a charge of +1.", "With the Fermi level less than 0.26 eV below the conduction-band bottom its energy is below zero, so it would form until it had pushed the Fermi level back.", "HSE06 often makes so wide a gap too narrow, by a few tenths of an eV or, in the widest, by over 2 eV, so levels may lie further from one edge or both than is given, and one just inside the true gap may be missed. The edges' error also passes into the formation energies of charged states, and of those with a shallow or localised carrier.", "The chemical potentials rest on energies at 0 K in r²SCAN, by our DFT code, of the elements, the host and any competing phases, each relaxed within its symmetry and searched for lower magnetic states in small cells. Those phases were picked from lists of known and predicted crystals by earlier calculations and learned potentials' estimates, so one may have been missed. Unmeasured cells that seem to be only the host with a little of the guest weren't counted."], "on HSE06": ["Our DFT code then relaxed the perfect cell and five of the defect's structures in HSE06, on the same lattice. The perfect cell's atoms hardly moved. The valence-band top and the gap of 3.14 eV are HSE06's by our DFT code for the crystal's own cell, whose atoms were relaxed likewise, but on a k-mesh and with its symmetry kept. That hardly changed the gap.", "The study in r²SCAN doesn't give +1 as a stable charge. In the hybrid, our test of the orbitals doesn't show the last carriers there to be the band's own. They may still lie largely on the host's atoms, so that charge is less sure.", "At each structure's end our DFT code searched for a lower electronic state, with the net spin free. The atoms were held in that search, so it can miss a state that is lower only once they have moved. For the states that count it found none more than 0.03 eV lower.", "With r²SCAN, VASP also relaxed the states that are stable or nearly so in a larger supercell, of 184 atoms whose images lie 13.0 Å apart, and corrected them likewise. That changed their energies by −0.02 eV at +1, +0.07 eV at 0 and −0.01 eV at −1. HSE06 wasn't run in that cell, and its energies at those charges are given the same changes. Any other charge takes the change of the nearest one that was repeated without a trapped carrier. Where its own hole is spread and not trapped, that state takes the change of the one without it.", "As the Fermi level rises through the gap, the defect's charge goes from +1 to 0, then −1. (+1/0) lies 0.15 eV above the valence-band top and 2.99 eV below the conduction-band bottom. (0/−1) lies 0.60 eV above the valence-band top and 2.54 eV below the conduction-band bottom.", "Counting from the valence-band top, the study from r²SCAN's energies, in the same gap, has (0/−1) at 0.85 eV.", "At a charge of −1, it has 4 Si at 1.91 Å, where C had 4 Si at 1.89 Å. At a charge of 0, with one unpaired electron and 34% of the atoms' spin on one B and one Si, it has 4 Si at 1.92 to 1.98 Å, where C had 4 Si at 1.89 Å. At a charge of +1, with two unpaired electrons, it has 4 Si at 1.93 to 2.01 Å, where C had 4 Si at 1.89 Å.", "The defect's own relaxation in HSE06 gained 0.04 eV at +1, 0.03 eV at 0 and 0.00 eV at −1.", "At a charge of 0 the defect can capture an electron from the conduction-band bottom, which frees 2.54 eV. The atoms then move, by 0.8 amu^½ Å in mass-weighted distance, and give 0.41 eV to phonons, so the emission peaks at 2.13 eV. Of that relaxation, 0.10 eV is the correction for the cell's size, mostly for the ions' polarisation beyond it. The motion and its forces are only those within the cell. By the forces that set off that motion, the phonons' mean energy is 87 meV, and so the Huang–Rhys factor is 4.7. That makes the band 0.44 eV wide at half its height in the cold, and 0.46 eV at 300 K. The two states' parabolas cross 2.8 eV up, which is the classical barrier to capture without light. Any error in HSE06's gap passes into these energies. Stiff modes rule the phonons' mean energy, so the Huang–Rhys factor is a lower bound. This hybrid's light, as it's calculated here, wasn't checked against measurement.", "HSE06 often makes so wide a gap too narrow, by a few tenths of an eV or, in the widest, by over 2 eV, so levels may lie further from one edge or both than is given, and one just inside the true gap may be missed."], "on DD-RSH-CAM": ["Our DFT code then relaxed the perfect cell and five of the defect's structures in DD-RSH-CAM, on the same lattice. The perfect cell's atoms hardly moved. The valence-band top and the gap of 3.34 eV are DD-RSH-CAM's by our DFT code for the crystal's own cell, whose atoms were relaxed likewise, but on a k-mesh and with its symmetry kept. That hardly changed the gap. DD-RSH-CAM's share of exact exchange falls from 100% at short range to 15% at long range, which is the inverse of the crystal's electronic permittivity, and is half way between at 0.3 Å.", "The study in r²SCAN doesn't give +1 as a stable charge. In the hybrid, our test of the orbitals doesn't show the last carriers there to be the band's own. They may still lie largely on the host's atoms, so that charge is less sure.", "At each structure's end our DFT code searched for a lower electronic state, with the net spin free. The atoms were held in that search, so it can miss a state that is lower only once they have moved. For the states that count it found none more than 0.03 eV lower.", "With r²SCAN, VASP also relaxed the states that are stable or nearly so in a larger supercell, of 184 atoms whose images lie 13.0 Å apart, and corrected them likewise. That changed their energies by −0.02 eV at +1, +0.07 eV at 0 and −0.01 eV at −1. DD-RSH-CAM wasn't run in that cell, and its energies at those charges are given the same changes. Any other charge takes the change of the nearest one that was repeated without a trapped carrier. Where its own hole is spread and not trapped, that state takes the change of the one without it.", "As the Fermi level rises through the gap, the defect's charge goes from +1 to 0, then −1. (+1/0) lies 0.31 eV above the valence-band top and 3.03 eV below the conduction-band bottom. (0/−1) lies 0.76 eV above the valence-band top and 2.58 eV below the conduction-band bottom.", "Counting from the valence-band top, the study from r²SCAN's energies, in HSE06's gap of 3.1 eV, has (0/−1) at 0.85 eV.", "At a charge of −1, it has 4 Si at 1.91 Å, where C had 4 Si at 1.89 Å. At a charge of 0, with one unpaired electron and 34% of the atoms' spin on one B and one Si, it has 4 Si at 1.92 to 1.99 Å, where C had 4 Si at 1.89 Å. At a charge of +1, with two unpaired electrons, it has 4 Si at 1.93 to 2.01 Å, where C had 4 Si at 1.89 Å.", "The defect's own relaxation in DD-RSH-CAM gained 0.04 eV at +1, 0.03 eV at 0 and 0.00 eV at −1.", "At a charge of 0 the defect can capture an electron from the conduction-band bottom, which frees 2.58 eV. The atoms then move, by 0.8 amu^½ Å in mass-weighted distance, and give 0.41 eV to phonons, so the emission peaks at 2.17 eV. Of that relaxation, 0.10 eV is the correction for the cell's size, mostly for the ions' polarisation beyond it. The motion and its forces are only those within the cell. By the forces that set off that motion, the phonons' mean energy is 87 meV, and so the Huang–Rhys factor is 4.7. That makes the band 0.44 eV wide at half its height in the cold, and 0.46 eV at 300 K. The two states' parabolas cross 2.9 eV up, which is the classical barrier to capture without light. Any error in DD-RSH-CAM's gap passes into these energies. Stiff modes rule the phonons' mean energy, so the Huang–Rhys factor is a lower bound. This hybrid's light, as it's calculated here, wasn't checked against measurement."]}, "run_times": ["HSE06 single point, with a search for lower states, in our DFT code (96 atoms): 147 s on 8 vCPUs (AMD EPYC).", "HSE06 relaxation, with a search for lower states, in our DFT code, 6 runs (96 atoms): 65 to 1,477 s each on 8 vCPUs (AMD EPYC, Intel Xeon).", "HSE06 band edges of the host in our DFT code, 2 runs (8 atoms): 6 to 9 s each on 16 vCPUs (AMD EPYC).", "HSE06 relaxation of the host's own cell in our DFT code (8 atoms): 11 s on 8 vCPUs (AMD EPYC).", "DD-RSH-CAM single point, with a search for lower states, in our DFT code (96 atoms): 237 s on 8 vCPUs (AMD EPYC).", "DD-RSH-CAM relaxation, with a search for lower states, in our DFT code, 6 runs (96 atoms): 75 to 855 s each on 8 vCPUs (AMD EPYC, Intel Xeon).", "DD-RSH-CAM band edges of the host in our DFT code, 2 runs (8 atoms): 7 to 9 s each on 16 vCPUs (AMD EPYC).", "DD-RSH-CAM relaxation of the host's own cell in our DFT code (8 atoms): 19 s on 8 vCPUs (AMD EPYC).", "HSE06 single point, with a search for lower states, in our DFT code (96 atoms): 14 s on one H200.", "DD-RSH-CAM single point, with a search for lower states, in our DFT code (96 atoms): 14 s on one H200.", "HSE06 single point of a reference in our DFT code, 2 runs (4 to 12 atoms): 14 to 16 s each on 8 vCPUs (AMD EPYC).", "r²SCAN single point, with a search for lower states, in our DFT code, 3 runs (96 atoms): 30 to 64 s each on 8 vCPUs (AMD EPYC, Intel Xeon).", "r²SCAN single point of a reference in our DFT code, 2 runs (4 to 12 atoms): 3 to 4 s each on 8 vCPUs (AMD EPYC)."]}